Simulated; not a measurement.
{"formula": "Tb2Ti2O7", "space_group": "Fd-3m", "property": "lattice thermal conductivity", "of": {"temperature_K": 300}, "method": {"name": "the phonons' Boltzmann equation with three-phonon, four-phonon and isotope scattering, and wave-like tunnelling between branches, on forces from r²SCAN", "program": "Our DFT code, phono3py 4.13 and FourPhonon 1.3, with our own scripts for the force constants", "known_error": "In our tests near 300 K, some in PBEsol, crystals that were too anharmonic for this method or had imaginary modes came out at 0.3 to 4 times the measured value."}, "notes": ["The crystal is taken as perfectly ordered, and any mixing of its elements on one kind of site, as in a solid solution, would usually lower the conductivity, and greatly if their masses differ widely.", "Wavevectors q are in the reciprocal axes of the conventional cell.", "Our tests of these vibrations against measurement had no crystal with a partly filled 4f shell in the core.", "The remaining notes are on the crystal's structure and ground state.", "A real form can lie above another if it is made at high pressure or temperature. DFT can also misrank two forms, as r²SCAN puts rutile above anatase, and hcp Co above bcc.", "Tb is calculated as trivalent, with its 4f electrons held in the core, so their moment and levels are left out. Its PAW file is pslibrary's, regenerated with an added f projector that was set by agreement with VASP.", "Tb's filled 4f level can really lie above the anions' bands, and narrow the gap greatly.", "The gap in r²SCAN is usually too narrow, unless a real 4f level lies inside it."], "caution": "Some of these results are doubtful; see the notes after them.", "values": {"conductivity_W_per_m_K": null}, "structure": {"origin_choice": 2, "cell": {"a": 10.119}, "sites": [["Tb", "16c", 0, 0, 0], ["Ti", "16d", 0.5, 0.5, 0.5], ["O", "8a", 0.125, 0.125, 0.125], ["O", "48f", 0.4208, 0.125, 0.125]], "relaxed_in": "r²SCAN", "starting_structure": "a calculated one from the Materials Project"}, "ground_state": {"method": "r²SCAN", "program": "our DFT code", "energy_above_hull_meV_per_atom": 16, "magnetic_order_without_4f_moments": "none"}, "notes_on_the_results": {"notes": ["The conductivity isn't settled, since at 300 K the calculated widths of its phonons are on average 22.9% of their frequencies, counting none as over 100%, and we trust this perturbation theory only up to 8%. Without four-phonon scattering, whose calculated rates are unsure once they are so high, the mean width would be 12.6%. The fitted force constants give no imaginary phonon.", "The solution itself came to 1.79 W/(m K), as a mean over directions. That and the figures below may be far off, and count as no values. In our tests, crystals that were too anharmonic mostly came out at 0.4 to 0.9 times their measured conductivities, but CuI at 4 times. The force constants were fitted to the forces in 32 randomly displaced supercells, with Born charges found by perturbation theory in our DFT code with r²SCAN.", "The heat capacity is 2.75 MJ/(m³ K). In displacements as large as classical thermal motion's, the cubic forces are 13% of the harmonic ones. The strongest bonds set that figure, which says little of a loosely held atom. Over all the modes, most of which carry little heat, the phonons' widths are on average 22.9% of their frequencies, and would be 12.6% without four-phonon scattering. Four-phonon collisions make 27% of the scattering of those that carry the heat.", "Half of the heat is carried by phonons below 131 cm⁻¹, and nine tenths below 409, in a spectrum that reaches 801. Half is carried by free paths of over 0.61 nm, in modes that hold 5.6% of the heat capacity. Half is carried by phonons that are faster than 3.2 km/s, and half by those that live longer than 0.17 ps. These medians follow whichever modes still carry the heat, so more scattering can raise them.", "By frequency, 21% of the heat is carried below 100 cm⁻¹, and from there, in steps of 50 cm⁻¹, the shares are 31, 16, 7, 4, 6, 6, 4 and 3%, with 4% above 500. By branch, counted from the lowest at each wavevector, the first 6 carry 1, 2, 2, 4, 4 and 6%, and the other 60 together 81%.", "These are the 8 modes with the largest shares of the heat on this mesh of 343 wavevectors, each with its number of equivalent wavevectors, its frequency, speed and lifetime, and their joint share: branch 6 at q = (1/7, 1/7, 1/7), ×8, 53 cm⁻¹, 5.2 km/s, 1.0 ps, 4.2%; branch 11 at q = (3/7, 3/7, 1/7), ×24, 117 cm⁻¹, 6.4 km/s, 0.25 ps, 2.7%; branch 6 at q = (2/7, 0, 0), ×6, 60 cm⁻¹, 4.5 km/s, 0.99 ps, 2.0%; branch 14 at q = (3/7, 1/7, 1/7), ×24, 122 cm⁻¹, 5.1 km/s, 0.24 ps, 1.9%; branch 12 at q = (5/7, 1/7, 1/7), ×24, 124 cm⁻¹, 4.5 km/s, 0.33 ps, 1.8%; branch 13 at q = (4/7, 4/7, 2/7), ×24, 127 cm⁻¹, 5.6 km/s, 0.20 ps, 1.6%; branch 13 at q = (4/7, 2/7, 2/7), ×24, 124 cm⁻¹, 4.9 km/s, 0.26 ps, 1.6%; branch 11 at q = (3/7, 1/7, 1/7), ×24, 110 cm⁻¹, 5.0 km/s, 0.22 ps, 1.4%. The modes nearest Γ also stand for the longer waves that the mesh misses, so their shares, and those of the lowest frequencies, depend on the mesh. The four-phonon rates are sampled at random, so the lifetime and share of a mode that is scattered mostly that way can be far off.", "It would be 17% higher without four-phonon scattering, the same with one isotope of each element, and the same by relaxation times. Tunnelling between modes gives 74% of it, or 1.3 W/(m K), which is left out of the shares of the heat above. In grains of 100 nm, whose walls scatter every phonon, it is 1.78 W/(m K), or 99% as much. That includes 1.3 W/(m K) of tunnelling, which was calculated again with the walls' scattering added to the modes' widths. Of the heat in those grains, tunnelling aside, half is carried below 131 cm⁻¹ and nine tenths below 409, and the lowest three branches carry 5%. Tunnelling isn't calculated again for the mean values without four-phonon scattering and with one isotope of each element, but is held at 1.3 W/(m K).", "By the fitted force constants, the lowest optical mode at Γ is 22 cm⁻¹, with 96% of its kinetic energy on Tb; and the lowest mode of the waves that double the cell, at L, is 26 cm⁻¹, moving the atoms mostly across the wavevector, with 100% of its kinetic energy on Tb. Under 40 cm⁻¹ the fit can be off by tens of cm⁻¹, and can hide a weak instability. A mode can be low because its atoms are heavy, so these shares needn't show which atom is held most loosely.", "At 300 K its phonons are strongly damped. Heat then also shifts their frequencies, which is left out, and can change the value by a third or more. The 4f levels of Tb, which scatter phonons and hold heat in a real crystal, are left out.", "A separate calculation of its harmonic spectrum, by frozen waves, found no imaginary mode at its own wavevectors.", "The remaining notes are on the crystal's structure and ground state.", "The crystal lies 16 meV per atom above another structure of this formula, one from the Materials Project in space group P2_1."]}, "run_times": {"this_property": ["Drawing of randomly displaced supercells: 2 s on 4 vCPUs (Intel Xeon).", "Our DFT code, r²SCAN single point, 33 runs: from 10 s (66 atoms, 4 k-points) to 3.1 min (110 atoms, 2×2×2 k-mesh) on 4 vCPUs, summing to 22 min.", "Our DFT code, r²SCAN single point, 3 runs (110 atoms): from 13 s to 21 s (both of those: 4 k-points) on 16 vCPUs (AMD EPYC), summing to 51 s.", "Our DFT code, r²SCAN DFPT permittivity and Born charges with their ground state (22 atoms, 4×4×4 k-mesh, 6×6×6 k-mesh for the field's response in a reduced basis): 69 s on 16 vCPUs (AMD EPYC).", "phono3py and FourPhonon, phonon Boltzmann transport with three-phonon scattering and randomly sampled four-phonon processes, after a fit of force constants to given forces (22 atoms, 343 three-phonon q-points): 94 s on 16 vCPUs (AMD EPYC).", "Together these used 2.4 vCPU-hours."]}}